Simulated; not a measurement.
{"step": "RhCl(CO)2* → RhCl(CO)* + CO*", "covered_by": "Al*, 16 in the cell, or 15.8 a nm²", "face": "RhAl(110)", "about": "Part of a network of reactions for the thermal atomic layer deposition of RhAl on itself. The slab was cut from the crystal at rev-vdW-DF2's lattice (a = 2.990 Å), and is 6.4 Å thick, with its lowest 50% of atoms held and Al and Rh outermost. In rev-vdW-DF2 it had the lowest surface energy of 8 endings of 5 low-index faces that aren't polar, each in its smallest cell, at chemical potentials midway between those of the film's equilibria with its two neighbouring solids. In rev-vdW-DF2's tests of this slab with Cl, CO and an adatom, a finer k-mesh than the energies' moved an energy of adsorption by up to 0.04 eV (2.3%), a wider cell (where the site was the same) by 0.009 eV (0.5%), and more held layers by 0.06 eV (3.7%), where the percentages are of those energies' mean size.", "method": "Plane-wave PAW DFT in our DFT code. rev-vdW-DF2 made the structures and vibrations, from starts that learned potentials proposed, and r²SCAN+rVV10, optB88-vdW and RPBE are single points on those structures. optB88-vdW is close kin to rev-vdW-DF2, so their agreement shows little. RPBE has no dispersion, so it binds large fragments too weakly, to the slab and to each other. A star marks what is adsorbed. Energies are electronic, with no zero-point energy unless they say so. PET-MAD ran with D3 dispersion. The slab is Al32Rh32, with its lowest 32 atoms held, in a cell of 1.01 nm² by 25 Å, with a dipole correction. Its k-mesh is 2×2 shifted for structures and 3×3 for energies, which are extrapolated from a Gaussian smearing of 0.2 eV. Each energy had a search for lower electronic states. rev-vdW-DF2's also tested for a magnet, and the other methods have spin only where it found one. In a bond or a structure the slab's atoms are marked (s) and the layer's (l), and z is from the slab's highest atom under the layer alone. Atoms count as bonded within 1.22 times the sum of their covalent radii plus 0.1 Å, and hollows of different stacking aren't told apart. Wavenumbers are with the slab held still, so by the reduced mass the stretch of a bond to one of its atoms is too low, by up to about half where that atom is much the lighter. The layer is held still too, so the stretch of a heavy atom's bond to one of its light atoms can be several times too low. The layer serves as the surface. Its atoms stay near their places in the lowest arrangement found in which all touch the slab, and none of the slab's moves by over about 1.8 Å. Each energy is taken against that layer alone. Whatever the equation names is added to the whole layer. Whether such a layer would form, or last at a process's temperature, isn't tested here. Each reactant and product is at its lowest found, in a cell of its own with the whole layer.", "the_layer_alone_in_rev-vdW-DF2": {"copies_by_their_bonds": {"Al to 1 Al and 1 Rh": 4, "Al to 1 Al and 2 Rh": 4, "Al to 2 Al and 1 Rh": 4, "Al to 2 Al": 2, "Al to 2 Al and 2 Rh": 2}, "contacts_of_bonding_length_between_copies": {"Al–Al": 48}}, "search": "The learned potential PET-MAD began 18 scans and 40 guesses with the bonds half made, and refined the lowest. Another search began from a low pose of RhCl(CO)2* that DFT had relaxed, and DFT also tried pulling that apart. DFT tried only the lowest few paths, and a lower one may exist. Moves between sites are taken to be faster than the step.", "known_errors": ["Against 15 barriers of small molecules on Ru, Rh, Ir and NiAl, derived from measurements (three are those of functionals that match molecular beams, one of them RPBE), the mean absolute error was 0.41 eV (46% of the mean size) in rev-vdW-DF2, 0.50 (55%) in r²SCAN+rVV10, 0.35 (39%) in optB88-vdW and 0.16 (18%) in RPBE. On average rev-vdW-DF2 put the 7 from the gas 0.56 eV (77%) too low, the 5 splittings on the surface 0.29 eV (31%) too low and the 3 recombinations 0.28 eV (22%) too high. In rev-vdW-DF2, 29 differences between them of over 0.2 eV (0.87 on average) were 58% off, and 86% had the right sign. So rev-vdW-DF2 missed our pass mark (0.2 eV and 25%, with differences under 50% off and 85% right in sign). RPBE met it. Trends between faces are barely tested. No measured case had a halogen, a precursor or a large ligand, or was on Mo or a silicide.", "In all 26 whole reactions that were checked against tabulated enthalpies (of metal halides, carbonyls and RuO₄), all four methods put the way from the gaseous precursor to the film too far uphill, by a mean 1.6 to 1.9 eV a molecule (47% to 57% of the mean size). Their spread doesn't show this error, and how it's shared among the steps is unknown.", "That check is of clean faces. Among spectators only two values were checked, water's binding among O on Ru and CO's barrier to burning among O on Rh (with 0.44 of a layer, against the measured 0.5), and the mean absolute error was 0.18 eV (20% of the mean size) in rev-vdW-DF2, 0.33 (37%) in r²SCAN+rVV10, 0.18 (21%) in optB88-vdW and 0.27 (30%) in RPBE. These are too few for a pass.", "A lower arrangement may exist. A fragment that is no step's reactant has seldom had such a start.", "Of 161 random states and tops on covered faces, a search twice as long from another seed found one lower by over 0.1 eV for 29 (18%), by 1.12 eV at most, and only a higher one for 25. It found one for 1 of the 2 that had none.", "In 14 random cases with no spin in the narrower cells, VASP's r²SCAN+rVV10 gave the saddles' heights over their two ends within 0.008 eV of this program's on average (1.0% of their mean size), and 0.04 eV at worst."], "outcome": "The top is a saddle that was converged on DFT's forces, with a negative curvature along its mode. DFT relaxations from its two sides gave the structures before and after it. Those could stop at 0.05 eV/Å, so either may be a shelf and no true minimum.", "top_above_the_reactants_eV": {"covered": {"rev-vdW-DF2": 0.19, "r²SCAN+rVV10": 0.13, "optB88-vdW": 0.14, "RPBE": 0.33, "range": "0.20 eV, 101% of their mean size (0.06 eV without RPBE)"}}, "top_above_the_free_molecule_eV": {"covered": {"rev-vdW-DF2": -3.49, "r²SCAN+rVV10": -3.54, "optB88-vdW": -3.72, "RPBE": -2.38, "range": "1.34 eV, 41% of their mean size (0.23 eV without RPBE)", "signs": "agree"}, "clean": {"rev-vdW-DF2": -3.15, "r²SCAN+rVV10": -3.49, "optB88-vdW": -3.11, "RPBE": -1.68}}, "rise_of_the_top_from_the_clean_face_eV": {"rev-vdW-DF2": -0.34, "r²SCAN+rVV10": -0.05, "optB88-vdW": -0.61, "RPBE": -0.7, "range": "0.65 eV, 153% of their mean size (0.56 eV without RPBE)", "signs": "agree"}, "rates": {"about": "By transition-state theory, at kT/h over the highest in free energy of the top and the two sides, with no tunnelling, diffusion or count of equivalent paths. Where two fragments meet, a constant is per site, and is to be multiplied by both coverages. The adsorbate's atoms vibrate harmonically on a rigid slab, with imaginary modes and those under 50 cm⁻¹ raised to that, which understates the entropy of what is loosely bound. They leave out the layer's own vibrations and the entropy of its arrangements. The products apart have no energy here, so no rise to them is counted.", "°C": [200, 300, 400], "forward": {"rev-vdW-DF2_zero_point_change_to_the_top_eV": -0.03, "rev-vdW-DF2_prefactor_over_the_top_at_300_°C_per_s": "1.4e+12", "log10_rate_constant_per_s": {"rev-vdW-DF2": [10.4, 10.7, 10.9], "r²SCAN+rVV10": [11.0, 11.2, 11.4], "optB88-vdW": [10.9, 11.1, 11.3], "RPBE": [8.9, 9.5, 9.9], "range": [2.1, 1.7, 1.5], "range_without_RPBE": [0.6, 0.5, 0.5]}}, "from_the_gas": {"about": "Of an ideal gas that is trapped at every collision, and then either leaves or takes this step, on 15 sites a nm².", "collisions_per_site_and_s_at_10_Pa": [5800.0, 5300.0, 4900.0], "log10_chance_per_collision": {"rev-vdW-DF2": [0.0, 0.0, 0.0], "r²SCAN+rVV10": [0.0, 0.0, 0.0], "optB88-vdW": [0.0, 0.0, 0.0], "RPBE": [0.0, 0.0, 0.0], "range": [0.0, 0.0, 0.0], "range_without_RPBE": [0.0, 0.0, 0.0]}}}, "in_rev-vdW-DF2": {"apart": {"RhCl(CO)2*": "Rh to 4 Al; Cl to 1 Al"}, "along_the_path": {"before": {"eV_against_the_top_on_the_structures_mesh": -0.03, "parting_Rh1–C2_Å": 2.29, "bonded": "Rh to 4 Al; C to 1 Al; Cl to 1 Al"}, "top": {"eV_against_the_top_on_the_structures_mesh": 0.0, "parting_Rh1–C2_Å": 2.76, "bonded": "Rh to 4 Al; C to 1 Al; Cl to 1 Al"}, "after": {"eV_against_the_top_on_the_structures_mesh": -0.01, "parting_Rh1–C2_Å": 3.27, "bonded": "Rh to 4 Al; C to 1 Al; Cl to 1 Al"}}, "at_the_top": {"bonds_to_the_slab_Å": {"Rh1–Al(l)": [2.37, 2.46, 2.52, 2.53], "C2–Al(l)": [2.09], "Cl6–Al(l)": [2.2]}, "own_bonds_Å": {"C2–O3": 1.17, "Rh1–C4": 1.92, "C4–O5": 1.15, "Rh1–Cl6": 2.69}, "bader_charge_e": "not given, as its basins were doubtful", "work_function_eV": {"the_layer_alone": 4.21, "with_it": 4.97}, "wavenumbers_cm-1": "29 32 52 62 63 96 110 138 177 220 285 287 328 339 390 419 1855 1982", "structure_Å": "Rh1 0.00 0.00 4.05; C2 -1.82 2.04 4.38; O3 -2.00 2.01 5.53; C4 1.40 0.53 5.25; O5 2.30 0.83 5.90; Cl6 -1.33 -1.77 5.56; Al(l) -1.21 -2.10 3.39; Al(l) -1.55 0.28 2.07; Al(l) 0.76 1.72 2.61; Al(l) 1.30 -1.07 2.25; Al(l) -2.46 2.91 2.59"}}, "doubts": ["Some of these results are doubtful; see the notes after them."], "notes_on_the_results": {"doubts": ["RhCl(CO)2* moves an atom of the slab or the layer by 0.84 Å, so it doesn't simply lie on the face as that was cut.", "In rev-vdW-DF2 5 of 6 starts of RhCl(CO)2* didn't stay as they were. The lowest of those became Rh(CO)2* + Cl*, 1.17 eV below the given state, which may be short-lived.", "On PET-MAD 30 of 112 starts of RhCl(CO)2* broke up, so it may split as it lands. Its state is only the lowest that stayed whole.", "On a rigid slab the saddle has no imaginary mode, so its lowest one is left out of the rates.", "The top moves distant atoms of the slab or the layer by up to 0.81 Å, so its energy may include a change of the face itself."]}, "run_times": ["a search for a fragment's layers with the learned potential PET-MAD (84 atoms): 952 s on 16 vCPUs (AMD EPYC).", "anneals by molecular dynamics, and relaxations with a learned potential, and not DFT (80 atoms): 127 s on one shared H100.", "relaxations with a learned potential, and not DFT (80 atoms): 1 s on one shared H100.", "rev-vdW-DF2 relaxation of a slab in our DFT code, 3 runs (80 atoms): 39 to 163 s each on 16 vCPUs (AMD EPYC, Intel Xeon).", "rev-vdW-DF2 single point on a slab in our DFT code, with a search for lower electronic states, 4 runs (80 to 86 atoms): 18 to 624 s each on 16 vCPUs (AMD EPYC, Intel Xeon).", "a search for a fragment's poses with the learned potential PET-MAD (86 atoms): 1,360 s on 16 vCPUs (AMD EPYC).", "a search for a step's saddles with the learned potential PET-MAD, 2 runs (86 atoms): 2,119 to 2,158 s each on 16 vCPUs (Intel Xeon).", "rev-vdW-DF2 search for a saddle and its ends in our DFT code, with the learned potential PET-MAD choosing the steps, 3 runs (86 atoms): 566 to 2,970 s each on 16 vCPUs (Intel Xeon).", "r²SCAN+rVV10 single point on a slab in our DFT code, with a search for lower electronic states, 2 runs (80 to 86 atoms): 91 to 104 s each on 16 vCPUs (AMD EPYC).", "optB88-vdW single point on a slab in our DFT code, with a search for lower electronic states, 2 runs (80 to 86 atoms): 45 to 65 s each on 16 vCPUs (Intel Xeon).", "RPBE single point on a slab in our DFT code, with a search for lower electronic states, 2 runs (80 to 86 atoms): 79 to 141 s each on 16 vCPUs (Intel Xeon).", "rev-vdW-DF2 force constants of an adsorbate by finite differences in our DFT code (86 atoms): 358 s on 16 vCPUs (AMD EPYC)."]}